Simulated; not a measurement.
{"formula": "Sr6CaHf(BO3)6", "space_group": "R-3", "property": "point defect", "of": {"defect": "La on Sr's site"}, "method": {"name": "DD-RSH-CAM supercell at one k-point, with the atoms held where r²SCAN left them after a search in PBEsol, and corrected for its size", "program": "VASP 6.6.1, with our DFT code for the band gap and the permittivities, and pydefect 0.10.1 for the correction", "known_error": "Seventeen donors' levels were 0.19 eV from measured ones on average, but the six deeper than 0.1 eV were 0.4 off and the worst 1.7."}, "notes": ["Charges from +1 to −3 were calculated, in a supercell of 128 atoms whose images lie 12.3 Å apart. There, at one mean-value k-point, away from Γ, VASP relaxed 19 defect structures with PBEsol, and then, with r²SCAN, the best at each charge that the defect held. A relaxation stops, often at its first step in the second functional, once it is predicted to gain under 4 meV more in the first or 8 meV in the second, and that gain is counted. One that runs out of steps may have up to 50 meV left. The size correction (after Kumagai and Oba) uses a static permittivity of 11.5 to 11.7 by axis.", "VASP then ran DD-RSH-CAM on six of the defect's structures and on the perfect cell, with the atoms held. Those are the states that were stable in r²SCAN or might become so, with any other spin that lay lowest in PBEsol but that neither of the two could hold, and the hybrid hasn't tested any other charge. The valence-band top is the perfect cell's highest level, moved by r²SCAN's step from its k-point to the true top, and the gap of 8.6 eV is DD-RSH-CAM's by our DFT code. These values leave out spin–orbit coupling, which narrows the ground state's gap by 0.03 eV. DD-RSH-CAM's share of exact exchange falls from 100% at short range to 33% at long range, which is the inverse of the crystal's electronic permittivity, and is half way between at 0.3 Å. Where a band edge is made of d levels whose shell isn't full, DD-RSH-CAM's gap can be far too wide: by 1 to 3 eV in the monoxides from MnO to NiO (Liu et al., 2020, J. Phys.: Condens. Matter 32, 015502). In our tests it is 0.7 eV too wide in TiO₂, whose shell is empty, and in LiCoO₂, whose cobalt has no moment, it is 6.5 eV where HSE06 gives 4.2.", "Where La has a partly filled d or f shell, its levels are less sure, since its structures and spins come from semilocal functionals, and a hybrid too can misplace such a shell.", "This La has its usual valence at a charge of +1, so at −1 and −3 the last electrons may be trapped on the host's atoms beside it. Only the nearest neighbours are listed, so longer bonds may be left out.", "The remaining notes are on the crystal's structure and ground state.", "The gap in r²SCAN is typically 20 to 30% too narrow, by our tests."], "caution": "Some of these results are doubtful; see the notes after them.", "structure": {"cell": {"a": 12.291, "c": 9.325}, "sites": [["Sr", "18f", 0.0362, 0.4666, 0.3128], ["Ca", "3a", 0, 0, 0], ["Hf", "3b", 0, 0, 0.5], ["B", "18f", 0.0597, 0.1961, 0.2376], ["O", "18f", 0.0068, 0.2641, 0.1906], ["O", "18f", 0.0345, 0.8669, 0.1538], ["O", "18f", 0.0437, 0.1587, 0.3825]], "relaxed_in": "r²SCAN", "starting_structure": "a calculated one from the Materials Cloud three-dimensional crystals database, as copied in the data set Massive Atomic Diversity"}, "values": {"host_band_gap_eV": 8.57, "stable_charges": null, "transition_levels": [{"charges": "+1/-1", "above_valence_band_eV": null, "below_conduction_band_eV": null}, {"charges": "-1/-3", "above_valence_band_eV": null, "below_conduction_band_eV": null}]}, "ground_state": {"method": "r²SCAN", "program": "our DFT code", "energy_above_hull_meV_per_atom": 0, "magnetic_order": "none"}, "notes_on_the_results": {"notes": ["The study in r²SCAN has these doubts. At a charge of 0 the electron settles on La, whose empty 4f levels r²SCAN puts too low, so that charge's energy and levels aren't settled. Whether a charge more negative than 0 is stable isn't known, since that turns on an energy that this method can't give. The hybrid ran only on its structures, so a level beside a charge of 0 isn't settled here either.", "As the Fermi level rises through the gap, the defect's charge seems to go from +1 to −1, then −3. (+1/−1) isn't settled, and came out 7.23 eV above the valence-band top and 1.33 eV below the conduction-band bottom. It takes more than one electron at once (negative U), and there the charge 0 lies 0.13 eV higher. (−1/−3) isn't settled, and came out 7.89 eV above the valence-band top and 0.67 eV below the conduction-band bottom. It takes more than one electron at once (negative U), and there the charge −2 lies 0.15 eV higher.", "Counting from the valence-band top, the study from r²SCAN's energies, in HSE06's gap of 6.5 eV, has (+1/0) at 4.64 eV; (0/−3) unsettled at 6.33 eV. That puts (+1/0) 1.82 eV below HSE06's conduction-band bottom. That study's energy at a charge of 0 isn't plain r²SCAN's, whose self-interaction tends to spread a carrier. The trapped electron's energy is taken from its orbital, as calculated in the same structure without that carrier. Not all of that study's levels are settled.", "At a charge of +1, it has 9 O at 2.45 to 2.87 Å and 2 B at 2.90 to 2.94 Å, where Sr had 9 O at 2.48 to 2.91 Å and 2 B at 2.95 to 2.99 Å. At a charge of −1, it has 8 O at 2.35 to 2.87 Å and 3 B at 2.72 to 3.12 Å, where Sr had 9 O at 2.48 to 2.91 Å and 2 B at 2.95 to 2.99 Å (of which 1 O is now 3.20 Å away), and lies 0.3 Å off the site. At a charge of −3, it has 7 O at 2.36 to 2.95 Å and 3 B at 2.81 to 3.12 Å, where Sr had 9 O at 2.48 to 2.91 Å and 2 B at 2.95 to 2.99 Å (of which 2 O are now 3.00 to 3.27 Å away), and lies 0.3 Å off the site.", "With self-interaction taken out, the study in r²SCAN traps an electron 1.82 eV from the conduction-band bottom, at a charge of 0. Methods can differ by half an eV or more on such a carrier, even on one structure."]}, "run_times": {"this_property": ["Our DFT code, r²SCAN DFPT permittivity and Born charges with their ground state (32 atoms, 3×3×3 k-mesh, further k-points of its own for the field's response): 21 s on 16 vCPUs (AMD EPYC).", "Our DFT code, RPA@r²SCAN dielectric matrix at one q-point with its ground state (32 atoms, 1 k-point, 1,697 empty bands, 150 eV screening cutoff): 35 s on 16 vCPUs (AMD EPYC).", "Our DFT code, DD-RSH-CAM single point (32 atoms, 3×3×3 k-mesh): 1.8 min on 16 vCPUs (AMD EPYC).", "Our DFT code, DD-RSH-CAM's screened stand-in single point with band energies (32 atoms, 3×3×3 k-mesh, bands at 1 k-point): 2.1 min on 16 vCPUs (AMD EPYC).", "Our DFT code, HSE06 single point with band energies (32 atoms, 3×3×3 k-mesh, bands at 1 k-point): 1.8 min on 16 vCPUs (AMD EPYC).", "Our DFT code, r²SCAN single point with band energies (32 atoms, 54 k-points, bands at 4 k-points): 8 s on 16 vCPUs (AMD EPYC).", "Our DFT code, r²SCAN DFPT Γ-point phonons, permittivity and Born charges with their ground state (32 atoms, 3×3×3 k-mesh, further k-points of its own for the field's response): 65 s on 16 vCPUs (AMD EPYC).", "pydefect, finite-size charge corrections, 31 runs: 2 to 6 s each on 4 vCPUs, summing to 75 s.", "Its runs, timed or not, include those on the perfect crystal, and the semilocal search for the defect's structures."]}}